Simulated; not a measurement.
{"property": "binding energies and charge levels of a defect pair", "host": "zinc-blende GaP", "formula": "GaP", "space_group": "F-43m", "defect": "O on a site of P next to Te on a site of P", "symbol": "O_P–Te_P", "method": "The defects' values and the gaps are calculated by DFT, and not measured. The main ones are the hybrid HSE06's, with r²SCAN's beside them where those were obtained. The program is the DFT code, a plane-wave PAW code, at 420 eV, with one mean-value k-point in each supercell. In every functional the cell is held at r²SCAN's lattice, and the host's sites and the distances between them are r²SCAN's. At each charge r²SCAN relaxed many starts in the small cell (sites, bonds made or broken, spins and random moves), and the best of those in the main cell. HSE06 then relaxed the best few at the charges that might be stable, with further starts where a carrier might settle on one atom. In the main cell the lowest states' energies add r²SCAN's change from that k-point to a 2×2×2 mesh. Charged cells have Kumagai and Oba's correction (Phys. Rev. B 89, 195205), by our own code, with the static permittivity. Band edges are the perfect crystal's in the same functional, a hybrid's from a coarse mesh plus r²SCAN's change to a fine one, and they aren't shifted to the measured gap. As a check of the size, r²SCAN's lowest structures were relaxed again in the large cell. There is no spin–orbit coupling, dispersion term or vibrational energy. Each run's spin is collinear and fixed. Open shells with no net spin were tried only on dangling bonds in a covalent crystal, or where some moments had turned over by themselves. Holes on separate anions were mostly tried only with parallel spins, so their net spin is undecided.", "known_error": "Against 60 measured levels of pairs, most of them in Si and none a deep one in an oxide, this method's HSE06 missed by 0.09 eV on average and by at most 0.42, so close levels or spins may be in the wrong order, and 14 of the 60 came out metastable or at or beyond a band's edge. Against 18 measured binding energies HSE06 missed by 0.21 eV on average and by at most 0.74, nearly always binding too strongly. Other functionals' values weren't checked against measurements. Levels in wide-gap oxides and nitrides are probably less sure, since they move with the share of exact exchange. The large cell moved about 95% of r²SCAN's levels and bindings by 0.09 eV or less, though it tends to move a layered host's further. Searching 61 defects again, with three times the random moves, found a lower state in HSE06 for 5 of them, by 0.2 to 0.5 eV, and at 7 of 183 stable charges.", "definitions": "The two parts are nearest neighbours of their kinds of site, and an interstitial lies beside its partner or on an atom beside it. A binding energy is the separate parts' energy less the pair's, so it's positive where they attract. At a fixed charge the parts share it in the cheapest way that their counted states allow, which may leave a hole (h⁺) or an electron (e⁻) to the crystal. At a given Fermi level each has its own stable charge, and electrons come and go at that level. A neutral defect is the lowest of its neutral state and its charged ones with their carriers given to the crystal, at the band's edge or self-trapped. Each charge has the lowest sites, shape and spin that were found for it, so a level may join states on unlike sites. Levels are thermodynamic. Stable charges, structures and unlabelled values are HSE06's. A level at or just beyond an edge is of a localised state, and may lie inside the real gap, above all where HSE06's is too narrow. Another functional's values are for the same charges, from its own valence band, and may lie outside its own gap. They're left out where no such state was obtained in it, or its lowest isn't counted. A state isn't counted if a carrier has over 30% of its weight spread on the far half of the atoms, so shallow, hydrogen-like levels are missing, and such a donor or acceptor shows as charged across the gap. Nor is one in which the host breaks down at an extreme charge, by joining its anions with more holes than the parts bring or by further atoms leaving their sites, though most that have a milder charge's shape do count, as do most pairs with v_O at +2. Such states weren't searched in full. A state's energy is its cell's less the perfect cell's, with its electrons exchanged at the valence band's top and no reservoir for its atoms. Its nearest atoms are in Å from its middle. An atom's moment is the spin in its share of the cell, which can be a neighbour's dangling bond's. A small v is a vacancy.", "notes_with_values_in_HSE06_unless_they_name_another_method": ["Some of these results are doubtful; see the notes after them."], "band_gap_eV": {"HSE06": 2.24, "r2SCAN": 1.84}, "binding_energies": {"at_fixed_charge": [{"reaction": "O_P(+1) + Te_P(+1) → O_P–Te_P(+2)", "binding_eV": {"HSE06": -0.16, "r2SCAN": -0.15, "r2SCAN_in_the_large_cell": -0.16}}, {"reaction": "O_P(-1) + Te_P(+1) → O_P–Te_P(0)", "binding_eV": {"HSE06": 1.03, "r2SCAN": 1.02, "r2SCAN_in_the_large_cell": 1.01}}], "by_fermi_level_in_HSE06": [{"fermi_level": "the valence band's top", "reaction": "O_P(+1) + Te_P(+1) → O_P–Te_P(+2)", "binding_eV": {"HSE06": -0.16}}, {"fermi_level": "mid-gap", "reaction": "O_P(+1) + Te_P(+1) + 2 e⁻ → O_P–Te_P(0)", "binding_eV": {"HSE06": 0.41}}, {"fermi_level": "the conduction band's bottom", "reaction": "O_P(-1) + Te_P(+1) → O_P–Te_P(0)", "binding_eV": {"HSE06": 1.03}}], "between_neutral_defects_in_HSE06": {"binding_eV": {"HSE06": 1.79}, "with_their_carriers_in_the_crystal": ["Te_P(+1)"]}, "further_apart_in_r2SCAN": {"charge": 2, "about": "Some pairings beyond nearest neighbours, on the nearest pair's kinds of site, each relaxed once at its spin, with no search. A negative energy means that it's bound more strongly.", "pairings": [{"sites_apart_Å": 5.45, "energy_above_the_nearest_pair_eV": {"r2SCAN": 0.1}}]}}, "stable_charges_in_HSE06": [2, 0], "charge_transition_levels": [{"transition": "(+2/0)", "above_valence_band_eV": {"HSE06": 0.83, "r2SCAN": 0.54, "r2SCAN_in_the_large_cell": 0.54}, "below_conduction_band_in_HSE06_eV": 1.4}], "levels_of_metastable_charges_between": [{"transition": "(+2/+1)", "above_valence_band_eV": {"HSE06": 1.12, "r2SCAN": 0.79}, "below_conduction_band_in_HSE06_eV": 1.12}, {"transition": "(+1/0)", "above_valence_band_eV": {"HSE06": 0.55, "r2SCAN": 0.29}, "below_conduction_band_in_HSE06_eV": 1.69}], "parts_alone": {"O_P": {"stable_charges_in_HSE06": [1, 0, -1], "charge_transition_levels": [{"transition": "(+1/0)", "above_valence_band_eV": {"HSE06": 1.38, "r2SCAN": 1.05, "r2SCAN_in_the_large_cell": 1.05}, "below_conduction_band_in_HSE06_eV": 0.85}, {"transition": "(0/-1)", "above_valence_band_eV": {"HSE06": 1.48, "r2SCAN": 1.21, "r2SCAN_in_the_large_cell": 1.2}, "below_conduction_band_in_HSE06_eV": 0.76}]}, "Te_P": {"stable_charges_in_HSE06": [1], "charge_transition_levels": [], "levels_at_or_just_beyond_an_edge_in_HSE06": [{"transition": "(+1/-1)", "above_valence_band_eV": {"HSE06": 2.32, "r2SCAN": 2.0, "r2SCAN_in_the_large_cell": 1.99}, "below_conduction_band_in_HSE06_eV": -0.09}]}}, "states": [{"method": "HSE06, with r²SCAN's change to the finer mesh in its energy", "charge": 2, "stable_for_fermi_levels_eV": [0.0, 0.83], "net_spin_μB": 0, "structure": "One Te lies on a 4-fold site of P, with 4 Ga at 2.63 to 2.69 Å. One O lies 0.45 Å from a 4-fold site of P, with 3 Ga at 1.94 to 2.03 Å. Those two atoms are 3.84 Å apart.", "energy_eV": {"HSE06": -6038.13}, "of_which_Kumagai_Oba_correction_eV": 0.451, "nearest_atoms": ["Te -1.22 1.48 -0.13", "O 1.22 -1.48 0.13", "Ga 0.31 -0.21 1.28", "Ga 2.62 -2.51 1.16", "Ga 0.16 -2.48 -1.28", "Ga -2.82 0.04 -1.65", "Ga 0.21 3.09 -1.64", "Ga -2.80 3.05 1.38", "Ga 3.06 0.44 -1.76"], "next_state_found": {"method": "HSE06, with r²SCAN's change to the finer mesh in its energy", "higher_by_eV": {"HSE06": 0.09}, "net_spin_μB": 0, "structure": "One O lies 0.33 Å from a 4-fold site of P, with 3 Ga at 1.96 to 2.04 Å. One Te lies on a 4-fold site of P, with 4 Ga at 2.63 to 2.66 Å. Those two atoms are 3.60 Å apart."}}, {"method": "HSE06, with r²SCAN's change to the finer mesh in its energy", "charge": 1, "stable_for_fermi_levels_eV": null, "net_spin_μB": 1, "structure": "One Te lies on a 4-fold site of P, with 4 Ga at 2.63 to 2.68 Å. One O lies 0.59 Å from a 4-fold site of P, with 3 Ga at 1.93 to 2.01 Å. Those two atoms are 3.88 Å apart. Its largest moments, in μB, are 0.39 on Ga and 0.10 on O.", "energy_eV": {"HSE06": -6037.009}, "of_which_Kumagai_Oba_correction_eV": 0.125}, {"method": "HSE06, with r²SCAN's change to the finer mesh in its energy", "charge": 0, "stable_for_fermi_levels_eV": [0.83, 2.24], "net_spin_μB": 0, "structure": "One O lies 0.76 Å from a 4-fold site of P, with 3 Ga at 1.93 to 2.02 Å. One Ga lies between the sites, with 1 O at 2.02 Å, 2 P at 2.49 Å and 1 Ga at 2.51 Å. One Te lies on a 4-fold site of P, with 4 Ga at 2.61 to 3.21 Å and 1 O at 3.33 Å. A 4-fold site of Ga is empty, 2.50 Å from the O, 1.21 Å from the Ga and 2.16 Å from the Te.", "energy_eV": {"HSE06": -6036.463}, "of_which_Kumagai_Oba_correction_eV": 0, "nearest_atoms": ["O -0.89 1.18 -0.89", "Ga -0.68 -0.82 -0.68", "Te 1.41 0.45 1.40", "Ga 0.10 1.97 -2.35", "Ga -2.35 1.97 0.10", "P 1.39 -2.09 -1.23", "P -1.22 -2.09 1.39", "Ga -2.45 -1.06 -2.45", "Ga 0.10 2.02 3.02", "Ga 3.02 2.03 0.10", "Ga 2.99 -0.89 2.99", "P -1.17 3.36 1.57", "P 1.57 3.36 -1.17"], "next_state_found": {"method": "HSE06", "higher_by_eV": {"HSE06": 0.45}, "net_spin_μB": 0, "structure": "One Ga lies between the sites, with 1 O at 1.95 Å, 2 P at 2.47 to 3.12 Å, 2 Ga at 2.54 to 3.17 Å and 1 Te at 2.76 Å. One Te lies on a 4-fold site of P, with 4 Ga at 2.62 to 2.76 Å. One O lies 0.84 Å from a 4-fold site of P, with 3 Ga at 1.93 to 1.95 Å. A 4-fold site of Ga is empty, 1.23 Å from the Ga, 2.23 Å from the Te and 2.61 Å from the O."}}, {"method": "HSE06", "charge": -1, "stable_for_fermi_levels_eV": null, "net_spin_μB": 1, "structure": "One O lies 0.97 Å from a 4-fold site of P, with 3 Ga at 1.87 to 2.00 Å. One Ga lies between the sites, with 1 O at 2.00 Å, 2 P at 2.58 to 2.97 Å, 2 Ga at 2.59 to 2.98 Å and 1 Te at 2.88 Å. One Te lies on a 4-fold site of P, with 4 Ga at 2.62 to 2.88 Å. A 4-fold site of Ga is empty, 2.86 Å from the O, 1.24 Å from the Ga and 2.15 Å from the Te. Its largest moments, in μB, are 0.22 on Ga and 0.13 on Ga.", "energy_eV": {"HSE06": -6033.702}, "of_which_Kumagai_Oba_correction_eV": 0.084}, {"method": "HSE06, with r²SCAN's change to the finer mesh in its energy", "charge": -2, "stable_for_fermi_levels_eV": null, "net_spin_μB": 0, "structure": "One Ga lies between the sites, with 1 O at 1.86 Å, 2 P at 2.42 to 2.53 Å and 2 Ga at 2.46 to 3.11 Å. One O lies between the sites, with 2 Ga at 1.82 to 1.86 Å. One Te lies on a 4-fold site of P, with 4 Ga at 2.56 to 3.21 Å and 1 O at 2.87 Å. A 4-fold site of P is empty, 1.62 Å from the Ga, 1.24 Å from the O and 3.76 Å from the Te. A 4-fold site of Ga is empty, 1.13 Å from the Ga, 2.09 Å from the O and 2.22 Å from the Te. The two empty sites are 2.36 Å apart.", "energy_eV": {"HSE06": -6031.618}, "of_which_Kumagai_Oba_correction_eV": 0.371}], "search": {"charges_tried": [-4, -3, -2, -1, 0, 1, 2, 3, 4], "r2SCAN_relaxations_in_the_small_cell": 536, "r2SCAN_relaxations_in_the_main_cell": 50, "HSE06_relaxations": 19}, "host_crystal": {"lattice": "relaxed in r²SCAN", "primitive_cell_Å": ["2.7255 -2.7255 0.0000", "-2.7255 0.0000 -2.7255", "2.7255 2.7255 0.0000"], "atoms_Å": ["Ga 0.0000 0.0000 0.0000", "P 1.3628 -1.3628 -1.3627"], "static_permittivity_in_r2SCAN_xx_yy_zz": [11.4, 11.4, 11.4], "supercells": {"small": {"atoms": 64, "nearest_image_Å": 10.9}, "main": {"atoms": 216, "nearest_image_Å": 16.4, "matrix": [[-3, -6, -3], [-3, 0, 3], [-3, 0, -3]], "k_point": [0.23, -0.23, -0.25]}, "large": {"atoms": 512, "nearest_image_Å": 21.8}}}, "notes_on_the_results": {"notes_with_values_in_HSE06_unless_they_name_another_method": ["O_P–Te_P(0) has more of the host's atoms off their sites than at +2, so its further carriers may be held by the rearranged host as much as by the defect.", "Te_P(-1) has more of the host's atoms off their sites than at +1, so its further carriers may be held by the rearranged host as much as by the defect."]}, "run_times": ["search of many r²SCAN relaxations, four at a time, in the small cell, 13 runs (64 atoms): 777 to 1,843 s each on 16 vCPUs (AMD EPYC).", "r²SCAN relaxation, in the main cell, 51 runs: 4 to 16 s each on one H100.", "r²SCAN relaxation, in the main cell: 180 s on 16 vCPUs (AMD EPYC).", "HSE06 band edges, in the primitive cell (2 atoms): 6 s on 32 vCPUs (AMD EPYC).", "r²SCAN band edges, in the primitive cell, 2 runs (2 atoms): 5 to 24 s each on 32 vCPUs (AMD EPYC).", "HSE06 relaxation, in the main cell, 20 runs: 10 to 45 s each on one H100.", "r²SCAN single point, in the main cell on 2×2×2 k-points, 27 runs: 7 to 13 s each on one H100.", "r²SCAN single point, in the main cell, 10 runs: 4 to 6 s each on one H100.", "r²SCAN relaxation, in the large cell, 4 runs: 11 to 39 s each on one H100."]}